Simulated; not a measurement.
{"formula": "Pd2Si", "space_group": "P-62m", "property": "a structure, formation energy and energy above competing phases from up to four learned potentials", "method": {"name": "a look by learned potentials, starting from the crystal as relaxed in r²SCAN", "program": "UPET 0.3.1; MACE 0.3.16; ASE 3.30", "run_in": "the learned potential PET-MAD", "as_run": ["Learned potentials relaxed the crystal again, with its symmetry kept, so the structure and all values here come from their relaxations and not from DFT's. They give no moments and no gap. This is PET-MAD's structure."], "in_general": "Up to four learned potentials, and not DFT, relax the crystal, its elements and its likeliest competing phases: PET-MAD 1.6 and PET-OMATPES, which learned r²SCAN, and PET-OMat and MACE-MPA-0, which learned PBE. The first that suits it gives the values. None has dispersion or tells magnetic orders apart. For nine in ten dense, nonmagnetic crystals, volume was within 1% of r²SCAN's, and energy above competing phases within 25 meV per atom. ASE relaxes each structure, and our own scripts compare their energies. A gas is taken as a solid, with a fixed correction to r²SCAN's gas in the potentials that learned that functional."}, "notes": ["potential | learned from | space group | volume (Å³ per atom) | formation energy (eV per atom) | height above the lowest mixture (meV per atom) | height above the formula's lowest other listed structure (meV per atom)", "Fixed settings of the potentials' relaxations of a crystal and its competing phases, unless a run says otherwise: BFGS moves the atoms and the cell together, in steps of up to 0.15 Å, until the forces are under 0.003 eV/Å or ten energies in a row lie within 0.04 meV per atom. It stops after 300 steps, or fewer in a cell of over 20 atoms, and has then settled only if its energy moved by under 2 meV per atom in the last fifth of those steps."], "structure": {"cell": {"a": 6.464, "c": 3.509}, "sites": [["Pd", "3f", 0.3937, 0, 0], ["Pd", "3g", 0.7354, 0, 0.5], ["Si", "1a", 0, 0, 0], ["Si", "2d", "1/3", "2/3", 0.5]], "relaxed_in": "r²SCAN", "starting_structure": "a measured one from the Crystallography Open Database"}, "values": {"volume_in_a_learned_potential_at_its_own_relaxed_structure_in_Å³_per_atom": 14.14, "formation_energy_in_a_learned_potential_at_its_own_relaxed_structures_in_eV_per_atom": -0.69, "energy_above_competing_phases_in_a_learned_potential_at_its_own_relaxed_structures_in_meV_per_atom": -96}, "notes_on_the_results": {"notes": ["Learned potentials relaxed the crystal again, with its symmetry kept, so the structure and all values here come from their relaxations and not from DFT's. They give no moments and no gap. This is PET-MAD's structure.", "Relaxed Pd₂Si: space group P-62m, 9 atoms in the primitive cell, 14.14 Å³ per atom, 9.43 g/cm³", "{\"group\": \"P-62m\", \"cell\": {\"a\": 6.468, \"c\": 3.512}, \"sites\": [[\"Pd\", \"3f\", 0.3949, 0, 0], [\"Pd\", \"3g\", 0.7363, 0, 0.5], [\"Si\", \"1a\", 0, 0, 0], [\"Si\", \"2d\", \"1/3\", \"2/3\", 0.5]]}", "Neighbours: Pd1 has 5 Si (1 at 2.55 and 4 at 2.65 Å) and 6 Pd (2 at 2.82 and 4 at 2.86 Å). Pd2 has 4 Si (2 at 2.41 and 2 at 2.45 Å) and 8 Pd (2 at 2.82, 4 at 2.86 and 2 at 2.95 Å) [distorted cuboctahedron]. Si1 has 9 Pd (6 at 2.45 and 3 at 2.55 Å) [tricapped trigonal prism]. Si2 has 9 Pd (3 at 2.41 and 6 at 2.65 Å). The shortest Si–Si distance is 3.51 Å.", "PET-MAD | r²SCAN | P-62m | 14.14 | −0.690 | −96 | −2", "PET-OMATPES | r²SCAN | P-62m | 14.15 | −0.679 | −95 | −4", "PET-OMat | PBE | P-62m | 14.41 | −0.692 | −101 | 1", "MACE-MPA-0 | PBE | P-62m | 14.46 | −0.688 | −93 | −6", "Each potential's energies are on its own scale. It relaxed the elements too, and the listed phases that were likeliest to compete: 8 compounds of other formulas and 2 other structures of this formula. In PET-MAD the energy above these competing phases is −96 meV per atom, which is the height above the mixture. The crystal lies within 5 meV per atom of the lowest other listed structure in that potential, which counts as a tie.", "In PET-MAD, the lowest mixture is 69% Pd₃₁Si₁₂ (structure by analogy, space group P321) and 31% Pd₆Si₅ (structure by analogy, space group P2_1/m), by atoms. In PET-OMATPES and PET-OMat, it is 72% Pd₅Si₂ (from Alexandria, space group C2/c) and 28% Pd₆Si₅ (structure by analogy, space group P2_1/m), by atoms. In MACE-MPA-0, it is 78% Pd₅Si₂ (from Alexandria, space group C2/c) and 22% PdSi (from the Materials Project, space group Pnma), by atoms. In each potential, the formula's lowest other listed structure is Pd₂Si (structure by analogy, space group Pnma).", "Relaxing the crystal took 4 steps in PET-MAD, 5 steps in PET-OMATPES (from PET-MAD's result), 5 steps in PET-OMat and 12 steps in MACE-MPA-0."]}, "run_times": {"this_calculation": ["The learned potentials MACE-MPA-0, PET-MAD, PET-OMat and PET-OMATPES, relaxation in each, 15 runs: from 19 s (9 atoms) to 58 s (43 atoms) on 4 vCPUs (AMD EPYC), summing to 9.5 min."]}}